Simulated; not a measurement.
{"formula": "V4FeGaC2", "space_group": "P-6m2", "property": "optical response and colour of a metal", "method": {"name": "r²SCAN", "program": "dft", "known_error": "In our tests on 21 metals, its reflectance near 633 nm missed the measured one by 4 percentage points in the median, but by 19 to 28 in copper, TiN and AuAl₂, and in an earlier test by 38 in VN."}, "notes": ["The spectrum is that of independent particles, without local fields or spin–orbit coupling. The free electrons' damping isn't calculated, but taken as 0.1 eV. The transitions between bands are smeared by 0.1 eV, and their lifetimes, which would smooth peaks and dips, are left out.", "A reflectance is a flat surface's at normal incidence, and the colour is that of its mirror reflection in daylight. They and ε are means over polarisations. The film is free-standing and has that mean ε, and the sunlight is AM1.5G. The sphere is far smaller than the wavelength, and a value for a range is a mean over photon energy.", "These are the figures of the magnetic order that is given, and can change much with that order. The plasma energy and colour can be far off if the moments are false.", "The lowest plasmon is taken as the first energy at which ε₁ rises through zero with an ε₂ under 2, or under 5 if that zero is sharp. The strongest peak of energy loss can lie far higher. Over 8 eV ε₁ often grazes zero, so the plasmon can be many eV wide, and another zero could have counted. Its energy hasn't been tested against measurement.", "The remaining notes are on the crystal's structure and ground state.", "r²SCAN puts the magnetic metals Cr, Fe and Co too low in energy beside many of their compounds, so one that has been made can seem unstable, most of all where that element is among its competing phases.", "r²SCAN can give a metal moments that are too large, or that the real one lacks, and can choose the wrong order."], "caution": "The crystal's structure or ground state is in some doubt; see the notes after the results.", "structure": {"cell": {"a": 2.885, "c": 12.764}, "sites": [["V", "2g", 0, 0, 0.3355], ["V", "2h", "1/3", "2/3", 0.1588], ["Fe", "1a", 0, 0, 0], ["Ga", "1d", "1/3", "2/3", 0.5], ["C", "2i", "2/3", "1/3", 0.2476]], "relaxed_in": "r²SCAN", "starting_structure": "a calculated one from the Open Quantum Materials Database"}, "values": {"unscreened_plasma_energy_of_free_electrons_eV": 2.69, "least_unscreened_plasma_energy_over_polarisations_eV": 1.64, "polarisation_of_plasmon_and_onset": "across c", "lowest_plasmon_eV": 13.33, "interband_onset_eV": null, "reflectance_percent": {"450 nm": 51, "550 nm": 52, "633 nm": 57, "650 nm": 58}, "permittivity_at_633_nm": {"ε1": -0.12, "ε2": 25}, "interband_ε2": {"0.5 eV": 64, "0.75 eV": 39, "1 eV": 33, "1.25 eV": 36, "1.5 eV": 39, "2 eV": 24, "3 eV": 17, "5 eV": 12}, "plasmonic_quality_−ε1/ε2_at_633_nm": 0.0, "colour_CIELAB": {"L*": 78, "a*": 3, "b*": 2, "C*": 4}, "sunlight_absorbed_by_an_opaque_piece_percent": 43, "daylight_through_a_10_nm_film_percent": 22, "width_of_hyperbolic_range_eV": 0.0, "absorption_of_a_small_sphere_in_water_um2_per_um3": {"400 to 700 nm": 12, "700 to 1350 nm": 3.5}, "mean_interband_ε2_from_800_to_2500_nm": 40}, "ground_state": {"method": "r²SCAN", "program": "dft", "energy_above_hull_meV_per_atom": 86, "magnetic_order": "ferrimagnetic", "kind_of_order_is_decided_in_this_method": false}, "notes_on_the_results": {"notes": ["The free electrons' plasma energy is 2.69 eV (3.1 across c and 1.6 along c). The plasmon is given for light polarised across c, where the crystal conducts best. That polarisation's ε₁ first rises through zero at 0.40 eV, but with an ε₂ of 72 that is too damped to count as a plasmon. The lowest zero that is sharp, or has little loss, is the plasmon at 13.33 eV.", "Up to 8 eV, the mean ε₂ of the transitions between bands has a local peak of 39 at 1.4 eV. For light polarised across c, the ε₂ of the transitions between bands is already over 1 at 0.3 eV, the lowest energy that is looked at, so no onset is given. A clear window, in which it stays under 1 just above the plasmon, is looked for only where the plasmon lies under 5 eV.", "At 633 nm, by axis, ε is −0.45 + 27i across c and 0.55 + 20i along c. Depending on the polarisation, it reflects 59% across c and 53% along c, a contrast of 5 points by the unrounded values.", "The absorption of a small sphere of it in water has no strong, clear peak between 0.5 and 5 eV, but rises to 43 μm² per μm³ by 5 eV. The sphere's plasmon needs ε₁ near −3.5 and a small ε₂.", "From 3.98 eV to 4.60 eV, ε₁ is negative for one polarisation and positive for another, and that is the widest of several such stretches. But to count as hyperbolic it has to be larger in size than ε₂ in both, and no such range is 0.05 eV wide. Within that stretch it comes nearest at 4.40 eV, where ε is −1.2 + 12i across c and 2.3 + 13i along c.", "The remaining notes are on the crystal's structure and ground state.", "The magnetic order is undecided, since the lowest states are too close to rank with confidence."]}, "run_times": {"this_property": ["r²SCAN single point with independent-particle optics (8 atoms, 1,156 k-points, 103 bands, k·p interpolation between the k-points, spin-polarised): 4.6 min on 4 vCPUs (Intel Xeon)."]}}